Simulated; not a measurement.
{"formula": "Cr2AlC", "space_group": "P6_3/mmc", "property": "relaxed structure and ground state", "method": {"name": "optB86b-vdW", "program": "VASP 6.6.1", "in_general": "The crystal is relaxed with density functional theory in VASP, a plane-wave PAW code, using optB86b-vdW, a nonlocal van der Waals functional, with spin. DFT starts from a learned potential's guess (PET-MAD or PET-OMat) where that lies near the starting structure, and from the starting structure too where the guess goes far. A few collinear magnetic orders are tried wherever a moment survives, and the relaxation keeps the starting symmetry unless such an order lowers it. All this is at 0 K, for perfectly ordered crystals, without zero-point energy, spin–orbit coupling or a Hubbard U. VASP gives the energies, forces and stresses, and our own optimiser moves the atoms and the cell, with the stress corrected for the finite cutoff.", "caveats": ["This functional's exchange is a GGA's, which makes a magnetic insulator's gap far too narrow, or closes it. In our test rev-vdW-DF2 gave NiCl₂ 1.0 eV, where HSE06 gave 4.2."]}, "notes": ["This functional's exchange is a GGA's, which makes a magnetic insulator's gap far too narrow, or closes it. In our test rev-vdW-DF2 gave NiCl₂ 1.0 eV, where HSE06 gave 4.2."], "structure": {"cell": {"a": 2.834, "c": 12.652}, "sites": [["Cr", "4f", "1/3", "2/3", 0.5849], ["Al", "2c", "1/3", "2/3", 0.25], ["C", "2a", 0, 0, 0]], "relaxed_in": "optB86b-vdW", "starting_structure": "a calculated one from the Materials Project", "before_relaxation": {"space_group": "P6_3/mmc", "cell": {"a": 2.825, "c": 12.601}, "sites": [["Cr", "4f", "1/3", "2/3", 0.5851], ["Al", "2c", "1/3", "2/3", 0.25], ["C", "2a", 0, 0, 0]]}}, "values": {"volume_Å3_per_atom": 11.0, "density_g_per_cm3": 5.4, "formation_energy_eV_per_atom": -0.21, "band_gap_eV": 0.0, "magnetic_order": "antiferromagnetic", "net_spin_moment_μB_per_formula_unit": 0.0, "largest_atomic_spin_moment_μB": 0.47}, "notes_on_the_results": {"notes": ["Relaxed Cr₂AlC: space group P6_3/mmc, 8 atoms in the primitive cell, 11.00 Å³ per atom, 5.40 g/cm³", "Neighbours: Cr has 3 C at 1.96 Å, 3 Al at 2.65 Å and 9 Cr (3 at 2.70 and 6 at 2.83 Å). Al has 6 Cr at 2.65 Å and 6 Al at 2.83 Å [anticuboctahedron]. C has 6 Cr at 1.96 Å [CCr₆ octahedron].", "Formation energy: −0.210 eV per atom, from antiferromagnetic bcc Cr (space group Im-3m), fcc Al (space group Fm-3m) and graphite (space group P6_3/mmc).", "Magnetism: undecided, since the lowest states are too close to rank with confidence. The results here are for one of them, which is antiferromagnetic, with no net moment. Spins are opposed in 2/3 of the Cr–Cr pairs at 2.70 Å and in 2/3 at 2.83 Å. The spins form alternating (110) layers, 1.4 Å apart. The moments within atomic spheres, whose radii are about 0.4 of each atom's shortest bond and so grow with it, are Cr ±0.47 μB. DFT often gives a metal weak moments that the real one lacks, so these may not be real.", "This is the lowest state found from 16 collinear starts. On the structure relaxed from parallel spins, rougher runs with fewer k-points give the states these energies in meV per Cr, by the share of Cr–Cr pairs that are opposed: this order (2/3 at 2.70 Å), −1.7; no moments, 0. With each relaxed and with the full k-points, this state lies 3.0 meV per Cr below the state without moments.", "Band gap (optB86b-vdW): none, so it is a metal. The density of states at the Fermi level, averaged over about 0.1 eV, is 0.72 per eV per atom."]}, "run_times": {"this_calculation": ["VASP, optB86b-vdW single point, 15 runs (8 atoms): from 26 s (432 k-points, light settings) to 2.0 min (363 k-points, spin-polarised, light settings) on 16 vCPUs, summing to 18 min.", "VASP, optB86b-vdW single point, 7 runs (16 atoms, spin-polarised): from 2.8 min (216 k-points, light settings) to 8.2 min (392 k-points) on 32 vCPUs, summing to 29 min.", "The learned potential PET-OMat, finite-difference Hessian to precondition DFT's relaxation, 7 runs: from 9 s to 17 s (both of those: 8 atoms) on 4 vCPUs (Intel Xeon), summing to 92 s.", "VASP, optB86b-vdW relaxation, 4 runs (8 atoms): from 2.0 min (363 k-points, 3 steps) to 8.0 min (300 k-points, spin-polarised, 6 steps) on 16 vCPUs, summing to 19 min.", "VASP, optB86b-vdW relaxation, 3 runs (16 atoms, spin-polarised): from 5.7 min (108 k-points, 3 steps) to 21 min (100 k-points, 8 steps) on 32 vCPUs, summing to 41 min.", "VASP, optB86b-vdW single point with band energies (16 atoms, 392 k-points, bands at 156 k-points, spin-polarised): 12 min on 32 vCPUs (AMD EPYC).", "Together these used 54 vCPU-hours."]}}